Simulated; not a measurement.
{"fragment": "Ti(N(CH3)2)", "formula": "TiC2H6N", "face": "Al₃Ti(110)", "about": "Part of a network of reactions for the thermal atomic layer deposition of Al3Ti on itself. The slab was cut from the crystal at rev-vdW-DF2's lattice (a = 3.833, c = 8.610 Å), and is 8.1 Å thick, with its lowest 57% of atoms held and Al outermost. In rev-vdW-DF2 it had the lowest surface energy of 23 endings of 9 low-index faces that aren't polar, each in its smallest cell, at chemical potentials midway between those of the film's equilibria with its two neighbouring solids. In rev-vdW-DF2's tests of this slab with Cl, CO and an adatom, a finer k-mesh than the energies' moved an energy of adsorption by up to 0.03 eV (1.9%), a wider cell (where the site was the same) by 0.007 eV (0.5%), and more held layers by 0.07 eV (4.5%), where the percentages are of those energies' mean size.", "method": "Plane-wave PAW DFT. rev-vdW-DF2 made the structures and vibrations, from starts that learned potentials proposed, and r²SCAN+rVV10, optB88-vdW and RPBE are single points on those structures. optB88-vdW is close kin to rev-vdW-DF2, so their agreement shows little, and RPBE has no dispersion, so it binds large fragments too weakly. A star marks what is adsorbed. Each fragment is alone in its cell on a clean face, where a film that grows is crowded and rough. Energies are electronic, with no zero-point energy unless they say so. The slab is Al66Ti18, with its lowest 48 atoms held, in a cell of 1.40 nm² by 25 Å, with a dipole correction. Its k-mesh is 2×2 shifted for structures and 3×3 shifted for energies, which are extrapolated from a Gaussian smearing of 0.2 eV. Each energy had a search for lower electronic states. rev-vdW-DF2's also tested for a magnet, and the other methods have spin only where it found one. Free molecules and solids were relaxed in rev-vdW-DF2 too, in cells and meshes of their own, and each method has one cutoff for them and the slab. Atoms count as bonded within 1.22 times the sum of their covalent radii plus 0.1 Å, and hollows of different stacking aren't told apart. Wavenumbers are with the slab held still, so by the reduced mass the stretch of a bond to one of its atoms is too low, by up to about half where that atom is much the lighter.", "search": "The learned potential PET-MAD relaxed 112 starts, which were made by docking it at random sites. It then tried 64 changes to the lowest. Another learned potential relaxed 144 more starts. DFT relaxed 5 of the proposed structures.", "known_errors": ["Against 9 binding energies of H, O and small molecules on Ru, Rh and Ir, derived from measurements, the mean absolute error was 0.33 eV (29% of the mean size) in rev-vdW-DF2, 0.49 (43%) in r²SCAN+rVV10, 0.33 (29%) in optB88-vdW and 0.29 (25%) in RPBE. In rev-vdW-DF2, all of them were too strong. RPBE's error is mostly that of NH₃ and two alkanes, which it binds too weakly or not at all. In rev-vdW-DF2, 7 differences between them of over 0.2 eV (0.61 on average) were 25% off, and 100% had the right sign. So rev-vdW-DF2 missed our pass mark (0.2 eV and 25%, with differences under 50% off and 85% right in sign). Trends between faces are barely tested. No measured case had a halogen, a precursor or a large ligand, or was on Mo or a compound.", "In all 26 whole reactions that were checked against tabulated enthalpies (of metal halides, carbonyls and RuO₄), all four methods put the way from the gaseous precursor to the film too far uphill, by a mean 1.6 to 1.9 eV a molecule (47% to 57% of the mean size). Their spread doesn't show this error, and how it's shared among the steps is unknown.", "A random 75 early fragments were searched again, about three times as hard and from another seed. In rev-vdW-DF2 that found a state over 0.1 eV lower (3% of a mean formation energy) in 6 of them, by at most 0.8 eV. The larger ones among them had had about 50 to 65 starts on PET-MAD, where later ones have 112."], "formation_energy_eV": {"reaction": "Ti(solid) + 2 CH4(g) + NH3(g) → Ti(N(CH3)2)* + 2.5 H2(g)", "rev-vdW-DF2": 1.13, "r²SCAN+rVV10": 1.06, "optB88-vdW": 1.05, "RPBE": 2.05, "range": "1.00 eV, 76% of their mean size (0.08 eV without RPBE)", "signs": "agree"}, "in_rev-vdW-DF2": {"bonded": "Ti to 4 Al and 1 Ti; N to 1 Al", "bonds_to_the_slab_Å": {"Ti1–Ti(s)": [2.49], "Ti1–Al(s)": [2.75, 2.79, 2.84, 2.85], "N6–Al(s)": [2.01]}, "own_bonds_Å": {"Ti1–N6": 2.1, "C2–N6": 1.47, "Ti1–C7": 2.59, "N6–C7": 1.46}, "bader_charge_e": 0.02, "bader_charges_e": {"Ti1": 0.79, "C2": 0.32, "N6": -1.36, "C7": 0.26}, "work_function_eV": {"clean": 4.3, "with_it": 3.7}, "d_band_centre_of_the_bonded_atoms_when_clean_eV": 1.23, "moment_of_the_cell_μB": 1.13, "largest_move_of_a_slab_atom_Å": 0.16, "poses_and_their_eV_above_it_on_the_structures_mesh": [["Ti to 4 Al and 1 Ti; N to 1 Al", 0.0], ["Ti to 5 Al", 0.1]], "structure_Å": "Ti1 0.00 0.00 1.12; C2 0.54 -2.71 2.91; H3 1.40 -3.35 3.20; H4 -0.19 -3.34 2.39; H5 0.08 -2.32 3.83; N6 0.98 -1.62 2.03; C7 1.94 -0.73 2.68; H8 1.70 -0.59 3.74; H9 1.93 0.29 2.19; H10 2.99 -1.06 2.57; Ti(s) -0.04 -0.01 -1.37; Al(s) 1.29 2.23 0.05; Al(s) -1.45 -2.14 -0.05; Al(s) -1.43 2.25 0.11; Al(s) 1.35 -2.19 0.14"}, "doubts": ["Some of these results are doubtful; see the notes after them."], "notes_on_the_results": {"doubts": ["It had the program's warning on its electronic state: unconfirmed state."]}, "run_times": ["a search for a fragment's poses with the learned potential PET-MAD (94 atoms): 419 s on 16 vCPUs (AMD EPYC).", "relaxations with a learned potential, and not DFT (94 atoms): 25 s on one shared H100.", "rev-vdW-DF2 relaxation of a slab, 6 runs (84 to 94 atoms): 22 to 484 s each on 16 vCPUs (AMD EPYC, Intel Xeon).", "rev-vdW-DF2 single point on a slab, with a search for lower electronic states, 4 runs (84 to 94 atoms): 16 to 434 s each on 16 vCPUs (AMD EPYC, Intel Xeon).", "r²SCAN+rVV10 single point on a slab, with a search for lower electronic states, 2 runs (84 to 94 atoms): 87 to 1,967 s each on 16 vCPUs (AMD EPYC).", "optB88-vdW single point on a slab, with a search for lower electronic states, 2 runs (84 to 94 atoms): 23 to 157 s each on 16 vCPUs (AMD EPYC).", "RPBE single point on a slab, with a search for lower electronic states, 2 runs (84 to 94 atoms): 21 to 175 s each on 16 vCPUs (AMD EPYC).", "rev-vdW-DF2 force constants of an adsorbate by finite differences in the DFT code, 2 runs (94 atoms): 500 to 1,421 s each on 16 vCPUs (AMD EPYC, Intel Xeon)."]}